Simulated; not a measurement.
{"material": "amorphous HfO₂ on Ga₂AsSb", "family": "amorphous insulators on silicon, germanium and other cubic channels", "design": {"channel": "Ga2AsSb", "host": "Hf", "guest": null, "share": 0.3, "nitrogen": 0}, "what": "one periodic stack of amorphous HfO₂ and Ga₂AsSb(001), with two interfaces", "formula": "Ga48Hf46As20O104Sb20", "method": "A stack is periodic, with two abrupt interfaces on Ga₂AsSb(001), and has no native oxide, interlayer, hydrogen or fixed charge. Both of the channel's faces end in Ga. The insulator has just enough extra anions to take the electrons of the faces' cut bonds. The channel is an unstrained, ordered cell of eight atoms, and not a random alloy. The insulator was melted and quenched between the faces by the learned potential PET-MAD, with every mass set to 25 u, under restraints that keep the channel whole, its back bonds free of anions, the anions apart and the film unpolarised. Then r²SCAN relaxed it for up to about eight steps at one k-point, with the channel's inner planes held, and lined up the two sides by the potentials at their atoms. The insulator's edges are medians over 6 cells of the glass alone, which PET-MAD quenched and r²SCAN relaxed. They are from PBE0 with 1/ε∞ of exact exchange, in one snapshot of PET-MAD's zero-point and 300 K vibrations. The channel's edges are HSE06's at r²SCAN's lattice, with the valence edge raised as spin–orbit coupling raises r²SCAN's. The code is our DFT code, but for the channel's lattice and spin–orbit shift and the glass's ε∞, which are VASP's.", "check_against_measurements": {"summary": "This method failed its check, against internal photoemission from one group on 12 channels and photoemission from seven groups on silicon. Between channels, a change in the insulator's conduction edge over the channel's valence edge was 0.68 eV off (root mean square), where 0.5 was allowed and predicting no change gives 0.70. A change of insulator was 0.69 eV off for electrons, against 0.64, and 0.87 for holes, against 0.92. Without silica, both were about twice as far off as predicting no change. Against internal photoemission, the conduction edges of insulators other than silica lay 0.5 eV too low on silicon, on average, and 0.5 eV too high on germanium. Barriers for holes were 0.7 eV too high on average, and Al₂O₃'s and HfO₂'s on silicon 0.9 to 2.3 eV too high. Nine of the alloy channels weren't compared, SiGe among them. The channel's gap, which the barrier for electrons subtracts, is unchecked, as are the density, the permittivity and the bonds.", "properties": {}}, "caveats": ["The potential feels no long-range field, and it sets where the ions near the interface end up, and so the interface's dipole. Melting eight pairs again in r²SCAN moved their mean barriers by up to 0.7 eV, and the standard errors leave that out.", "A stack has a gap if r²SCAN gives it over 0.3 eV at its one k-point. The others are averaged in, and the mean is unsound if they are the majority.", "By our own rule, a cell is partly crystallised if its cations' strongest Bragg peak is over half a perfect crystal's. Glassy ones have 0.15 to 0.4 of it, and some lie between.", "The hybrid's gaps of these glasses can miss those of real films by about 2 eV either way. Silica's is 9.9 eV against a measured 8.9 (Afanas'ev and Stesmans, 2000)."], "this_stack": {"electron_barrier_ev": 2.177, "hole_barrier_ev": 3.651, "r2scan_gap_at_one_k_point_ev": 1.414}, "mean_of_all_stacks": {"electron_barrier_ev": 2.563, "hole_barrier_ev": 3.264, "percent_with_a_gap": 100.0}, "partly_crystallised": false, "strongest_bragg_peak_of_the_cations": 0.176, "mean_atom_of_the_channel_faces": {"bonds_to_insulator_anions": 2.0, "bonds_to_insulator_cations": 0.0, "bonds_along_the_face": 0.0, "share_with_under_four_bonds": 0.0}, "largest_force_left_ev_angstrom": 0.065, "quench_ps": 14.1, "structure_from_learned_potential": {"lattice_angstrom": [[11.814, 0.0, 0.0], [0.0, 11.814, 0.0], [0.0, 0.0, 31.477]], "sites_fractional": [["Ga", 0.9823, 0.9593, 0.4708], ["Ga", 0.2754, 0.3013, 0.4693], ["Ga", 0.0454, 0.5141, 0.4732], ["Ga", 0.2326, 0.7503, 0.4607], ["Ga", 0.5193, 0.002, 0.4661], ["Ga", 0.7084, 0.2197, 0.4709], ["Ga", 0.5135, 0.4798, 0.4701], ["Ga", 0.7597, 0.7733, 0.4691], ["As", 0.1353, 0.3864, 0.4208], ["Sb", 0.3656, 0.125, 0.4266], ["As", 0.1122, 0.8687, 0.4171], ["Sb", 0.393, 0.6301, 0.425], ["As", 0.624, 0.3633, 0.4206], ["Sb", 0.879, 0.1251, 0.4291], ["As", 0.6328, 0.8786, 0.4199], ["Sb", 0.8778, 0.6166, 0.429], ["Ga", 0.0114, 0.2513, 0.3779], ["Ga", 0.2366, 0.0005, 0.376], ["Ga", 0.0003, 0.7386, 0.3745], ["Ga", 0.2522, 0.5108, 0.3755], ["Ga", 0.5016, 0.2432, 0.3757], ["Ga", 0.7492, 0.0085, 0.3758], ["Ga", 0.5148, 0.7531, 0.3748], ["Ga", 0.7418, 0.498, 0.3774], ["As", 0.125, 0.125, 0.3284], ["Sb", 0.375, 0.375, 0.3284], ["As", 0.125, 0.625, 0.3284], ["Sb", 0.375, 0.875, 0.3284], ["As", 0.625, 0.125, 0.3284], ["Sb", 0.875, 0.375, 0.3284], ["As", 0.625, 0.625, 0.3284], ["Sb", 0.875, 0.875, 0.3284], ["Ga", 0.0087, 0.0, 0.2815], ["Ga", 0.2413, 0.25, 0.2815], ["Ga", 0.0087, 0.5, 0.2815], ["Ga", 0.2413, 0.75, 0.2815], ["Ga", 0.5087, 0.0, 0.2815], ["Ga", 0.7413, 0.25, 0.2815], ["Ga", 0.5087, 0.5, 0.2815], ["Ga", 0.7413, 0.75, 0.2815], ["As", 0.125, 0.375, 0.2346], ["Sb", 0.375, 0.125, 0.2346], ["As", 0.125, 0.875, 0.2346], ["Sb", 0.375, 0.625, 0.2346], ["As", 0.625, 0.375, 0.2346], ["Sb", 0.875, 0.125, 0.2346], ["As", 0.625, 0.875, 0.2346], ["Sb", 0.875, 0.625, 0.2346], ["Ga", 0.0087, 0.25, 0.1877], ["Ga", 0.2413, 0.0, 0.1877], ["Ga", 0.0087, 0.75, 0.1877], ["Ga", 0.2413, 0.5, 0.1877], ["Ga", 0.5087, 0.25, 0.1877], ["Ga", 0.7413, 0.0, 0.1877], ["Ga", 0.5087, 0.75, 0.1877], ["Ga", 0.7413, 0.5, 0.1877], ["As", 0.125, 0.125, 0.1407], ["Sb", 0.375, 0.375, 0.1407], ["As", 0.125, 0.625, 0.1407], ["Sb", 0.375, 0.875, 0.1407], ["As", 0.625, 0.125, 0.1407], ["Sb", 0.875, 0.375, 0.1407], ["As", 0.625, 0.625, 0.1407], ["Sb", 0.875, 0.875, 0.1407], ["Ga", 0.005, 0.0085, 0.0933], ["Ga", 0.246, 0.2438, 0.0922], ["Ga", 0.0158, 0.4945, 0.0911], ["Ga", 0.243, 0.7498, 0.092], ["Ga", 0.5129, 0.9973, 0.0918], ["Ga", 0.7357, 0.2561, 0.0933], ["Ga", 0.5006, 0.5133, 0.0947], ["Ga", 0.7516, 0.7401, 0.0944], ["As", 0.1344, 0.3673, 0.044], ["Sb", 0.3861, 0.1301, 0.0416], ["As", 0.1262, 0.8838, 0.0492], ["Sb", 0.3797, 0.6341, 0.0419], ["As", 0.62, 0.3935, 0.0507], ["Sb", 0.879, 0.145, 0.0449], ["As", 0.6425, 0.8684, 0.0505], ["Sb", 0.8948, 0.6311, 0.0418], ["Ga", 0.0298, 0.2398, 0.9915], ["Ga", 0.2222, 0.0237, 0.0013], ["Ga", 0.0062, 0.7862, 0.9948], ["Ga", 0.2698, 0.4766, 0.9981], ["Ga", 0.487, 0.3022, 0.9997], ["Ga", 0.783, 0.9759, 0.0081], ["Ga", 0.5381, 0.7509, 0.9985], ["Ga", 0.729, 0.5258, 0.0043], ["Hf", 0.3021, 0.2819, 0.6625], ["Hf", 0.5096, 0.4864, 0.6589], ["Hf", 0.5967, 0.9611, 0.7492], ["Hf", 0.2003, 0.4019, 0.8417], ["O", 0.2877, 0.2832, 0.87], ["Hf", 0.9947, 0.0925, 0.6074], ["O", 0.906, 0.1573, 0.8214], ["O", 0.5105, 0.8517, 0.617], ["Hf", 0.8071, 0.4242, 0.6364], ["Hf", 0.4019, 0.8461, 0.5653], ["Hf", 0.3129, 0.7795, 0.7215], ["O", 0.4998, 0.5946, 0.9205], ["O", 0.1581, 0.6221, 0.4867], ["O", 0.096, 0.796, 0.9456], ["O", 0.8378, 0.3843, 0.7929], ["O", 0.7426, 0.2958, 0.519], ["O", 0.4037, 0.0185, 0.5911], ["O", 0.2245, 0.2936, 0.5244], ["Hf", 0.6965, 0.4661, 0.8218], ["O", 0.9026, 0.1677, 0.6557], ["O", 0.2684, 0.9331, 0.8564], ["O", 0.0562, 0.7239, 0.5596], ["O", 0.9787, 0.381, 0.6219], ["O", 0.6056, 0.6457, 0.8498], ["O", 0.7032, 0.579, 0.7725], ["O", 0.765, 0.9282, 0.6512], ["Hf", 0.4592, 0.9931, 0.6537], ["Hf", 0.5273, 0.6189, 0.7674], ["O", 0.0246, 0.4459, 0.5245], ["Hf", 0.6642, 0.5999, 0.9128], ["Hf", 0.9299, 0.4607, 0.9117], ["Hf", 0.638, 0.8127, 0.8403], ["Hf", 0.0573, 0.1615, 0.7793], ["Hf", 0.782, 0.7366, 0.7533], ["Hf", 0.9699, 0.2043, 0.8786], ["O", 0.6509, 0.2023, 0.8714], ["O", 0.5758, 0.6303, 0.6346], ["Hf", 0.47, 0.3431, 0.7791], ["O", 0.1676, 0.3699, 0.694], ["O", 0.6412, 0.3175, 0.7865], ["O", 0.5209, 0.9394, 0.8091], ["Hf", 0.3702, 0.8907, 0.9152], ["O", 0.0886, 0.0938, 0.9783], ["O", 0.9959, 0.3087, 0.9398], ["Hf", 0.9444, 0.4588, 0.7559], ["Hf", 0.5576, 0.0905, 0.8443], ["O", 0.8982, 0.4328, 0.6956], ["O", 0.4685, 0.8106, 0.8667], ["O", 0.9186, 0.098, 0.7476], ["O", 0.267, 0.3022, 0.6023], ["O", 0.212, 0.8008, 0.7769], ["O", 0.2703, 0.5478, 0.8665], ["O", 0.3995, 0.69, 0.8029], ["Hf", 0.2738, 0.4701, 0.7286], ["O", 0.1104, 0.0918, 0.8867], ["O", 0.6914, 0.9982, 0.5615], ["O", 0.2642, 0.8011, 0.5152], ["Hf", 0.0554, 0.9669, 0.9296], ["O", 0.073, 0.4717, 0.8794], ["O", 0.4944, 0.4547, 0.5936], ["O", 0.2278, 0.1149, 0.8012], ["O", 0.6981, 0.7439, 0.5218], ["O", 0.7322, 0.1658, 0.712], ["O", 0.6649, 0.4107, 0.6742], ["Hf", 0.7923, 0.873, 0.5589], ["Hf", 0.9016, 0.7191, 0.8687], ["O", 0.4253, 0.0574, 0.8849], ["O", 0.2414, 0.4976, 0.5667], ["O", 0.6149, 0.7795, 0.7733], ["O", 0.1444, 0.0037, 0.6064], ["O", 0.1644, 0.0934, 0.73], ["O", 0.2959, 0.735, 0.9031], ["O", 0.184, 0.5517, 0.9587], ["Hf", 0.0158, 0.2961, 0.677], ["O", 0.6315, 0.4402, 0.8824], ["O", 0.701, 0.9979, 0.9602], ["O", 0.5168, 0.4847, 0.8119], ["O", 0.8182, 0.5543, 0.8654], ["O", 0.016, 0.2054, 0.5647], ["O", 0.3721, 0.9291, 0.7534], ["Hf", 0.6453, 0.3662, 0.559], ["O", 0.7656, 0.911, 0.7379], ["O", 0.5097, 0.2536, 0.5578], ["O", 0.9449, 0.6465, 0.758], ["O", 0.2397, 0.9698, 0.9448], ["O", 0.4712, 0.8429, 0.9596], ["O", 0.597, 0.2687, 0.9617], ["Hf", 0.2026, 0.656, 0.5493], ["O", 0.0895, 0.9735, 0.5111], ["O", 0.9084, 0.9049, 0.9736], ["O", 0.7245, 0.2869, 0.6134], ["O", 0.3403, 0.4654, 0.6688], ["Hf", 0.5448, 0.0808, 0.5591], ["O", 0.7357, 0.502, 0.5882], ["O", 0.6515, 0.6484, 0.9776], ["O", 0.4479, 0.6873, 0.7164], ["O", 0.6009, 0.1182, 0.4926], ["Hf", 0.1, 0.3493, 0.5644], ["O", 0.8617, 0.8764, 0.4964], ["O", 0.3513, 0.2791, 0.7316], ["O", 0.3087, 0.4179, 0.7903], ["O", 0.7404, 0.6978, 0.6955], ["O", 0.3277, 0.1081, 0.6744], ["Hf", 0.1705, 0.017, 0.6714], ["O", 0.9452, 0.8751, 0.889], ["O", 0.0822, 0.2719, 0.831], ["Hf", 0.4167, 0.6361, 0.8703], ["Hf", 0.7825, 0.1994, 0.7757], ["Hf", 0.3576, 0.859, 0.8132], ["Hf", 0.79, 0.9446, 0.9138], ["O", 0.7324, 0.7496, 0.5972], ["Hf", 0.8506, 0.0212, 0.6933], ["Hf", 0.3669, 0.3776, 0.5589], ["O", 0.672, 0.083, 0.7906], ["O", 0.2526, 0.791, 0.5902], ["Hf", 0.6889, 0.3117, 0.9148], ["O", 0.5988, 0.504, 0.52], ["O", 0.9426, 0.9435, 0.5794], ["Hf", 0.1489, 0.6361, 0.9093], ["O", 0.4642, 0.6943, 0.5527], ["O", 0.5783, 0.099, 0.6292], ["O", 0.4446, 0.1757, 0.8012], ["O", 0.0061, 0.9747, 0.6739], ["O", 0.1041, 0.4953, 0.7807], ["O", 0.7403, 0.766, 0.9002], ["Hf", 0.6559, 0.7911, 0.6531], ["O", 0.4772, 0.2999, 0.6597], ["O", 0.0111, 0.2982, 0.7449], ["Hf", 0.2678, 0.118, 0.8625], ["O", 0.4771, 0.9505, 0.5199], ["O", 0.3711, 0.3785, 0.9768], ["O", 0.1227, 0.1832, 0.6501], ["O", 0.7683, 0.4713, 0.9477], ["O", 0.8462, 0.3274, 0.8829], ["O", 0.0599, 0.6926, 0.8425], ["O", 0.6723, 0.966, 0.8685], ["O", 0.9653, 0.6291, 0.9206], ["O", 0.2874, 0.8878, 0.6746], ["Hf", 0.1095, 0.8847, 0.5618], ["Hf", 0.1028, 0.6679, 0.7824], ["Hf", 0.6292, 0.2288, 0.6653], ["O", 0.4731, 0.4738, 0.732], ["Hf", 0.616, 0.6366, 0.5669], ["O", 0.9034, 0.0778, 0.9135], ["O", 0.804, 0.7773, 0.8187], ["O", 0.2145, 0.6311, 0.7272], ["Hf", 0.3416, 0.1122, 0.7474], ["O", 0.5069, 0.0873, 0.7182], ["O", 0.3941, 0.3953, 0.4936], ["O", 0.5543, 0.8884, 0.6931]]}, "structure_after_r2scan": {"lattice_angstrom": [[11.814, 0.0, 0.0], [0.0, 11.814, 0.0], [0.0, 0.0, 31.477]], "sites_fractional": [["Ga", 0.9846, 0.9543, 0.4705], ["Ga", 0.2717, 0.2978, 0.4698], ["Ga", 0.0408, 0.5097, 0.4728], ["Ga", 0.2354, 0.7413, 0.4581], ["Ga", 0.5166, 0.0013, 0.4648], ["Ga", 0.7071, 0.2178, 0.47], ["Ga", 0.5087, 0.4757, 0.4695], ["Ga", 0.7602, 0.7716, 0.4677], ["As", 0.1337, 0.3833, 0.4207], ["Sb", 0.3624, 0.1237, 0.4267], ["As", 0.1133, 0.8652, 0.4172], ["Sb", 0.3937, 0.624, 0.4229], ["As", 0.6217, 0.3601, 0.4203], ["Sb", 0.8798, 0.1224, 0.4301], ["As", 0.6318, 0.8774, 0.4197], ["Sb", 0.8756, 0.6133, 0.4288], ["Ga", 0.0095, 0.2489, 0.3778], ["Ga", 0.2354, 0.9993, 0.3757], ["Ga", 0.9985, 0.7364, 0.3745], ["Ga", 0.2496, 0.5072, 0.3749], ["Ga", 0.4991, 0.2407, 0.3753], ["Ga", 0.7494, 0.0083, 0.3759], ["Ga", 0.5143, 0.7521, 0.3741], ["Ga", 0.7392, 0.496, 0.3771], ["As", 0.125, 0.125, 0.3284], ["Sb", 0.375, 0.375, 0.3284], ["As", 0.125, 0.625, 0.3284], ["Sb", 0.375, 0.875, 0.3284], ["As", 0.625, 0.125, 0.3284], ["Sb", 0.875, 0.375, 0.3284], ["As", 0.625, 0.625, 0.3284], ["Sb", 0.875, 0.875, 0.3284], ["Ga", 0.0087, 0.0, 0.2815], ["Ga", 0.2413, 0.25, 0.2815], ["Ga", 0.0087, 0.5, 0.2815], ["Ga", 0.2413, 0.75, 0.2815], ["Ga", 0.5087, 0.0, 0.2815], ["Ga", 0.7413, 0.25, 0.2815], ["Ga", 0.5087, 0.5, 0.2815], ["Ga", 0.7413, 0.75, 0.2815], ["As", 0.125, 0.375, 0.2346], ["Sb", 0.375, 0.125, 0.2346], ["As", 0.125, 0.875, 0.2346], ["Sb", 0.375, 0.625, 0.2346], ["As", 0.625, 0.375, 0.2346], ["Sb", 0.875, 0.125, 0.2346], ["As", 0.625, 0.875, 0.2346], ["Sb", 0.875, 0.625, 0.2346], ["Ga", 0.0087, 0.25, 0.1877], ["Ga", 0.2413, 0.0, 0.1877], ["Ga", 0.0087, 0.75, 0.1877], ["Ga", 0.2413, 0.5, 0.1877], ["Ga", 0.5087, 0.25, 0.1877], ["Ga", 0.7413, 0.0, 0.1877], ["Ga", 0.5087, 0.75, 0.1877], ["Ga", 0.7413, 0.5, 0.1877], ["As", 0.125, 0.125, 0.1407], ["Sb", 0.375, 0.375, 0.1407], ["As", 0.125, 0.625, 0.1407], ["Sb", 0.375, 0.875, 0.1407], ["As", 0.625, 0.125, 0.1407], ["Sb", 0.875, 0.375, 0.1407], ["As", 0.625, 0.625, 0.1407], ["Sb", 0.875, 0.875, 0.1407], ["Ga", 0.0017, 0.0108, 0.094], ["Ga", 0.2441, 0.2438, 0.0922], ["Ga", 0.0142, 0.4949, 0.0914], ["Ga", 0.2401, 0.7511, 0.0926], ["Ga", 0.5096, 0.9991, 0.0923], ["Ga", 0.7319, 0.2585, 0.094], ["Ga", 0.4973, 0.5151, 0.095], ["Ga", 0.749, 0.7409, 0.0949], ["As", 0.1279, 0.3653, 0.0442], ["Sb", 0.3782, 0.1256, 0.0409], ["As", 0.1166, 0.881, 0.0497], ["Sb", 0.371, 0.6314, 0.0421], ["As", 0.6109, 0.3898, 0.0509], ["Sb", 0.8695, 0.1426, 0.046], ["As", 0.6337, 0.8659, 0.0514], ["Sb", 0.8868, 0.6271, 0.0419], ["Ga", 0.016, 0.2385, 0.9932], ["Ga", 0.2084, 0.0209, 0.0029], ["Ga", 0.9916, 0.7851, 0.996], ["Ga", 0.2606, 0.4743, 0.9979], ["Ga", 0.4739, 0.2987, 0.0005], ["Ga", 0.7709, 0.9749, 0.0098], ["Ga", 0.5257, 0.75, 0.9997], ["Ga", 0.7174, 0.5227, 0.0058], ["Hf", 0.2919, 0.279, 0.664], ["Hf", 0.5055, 0.4844, 0.6569], ["Hf", 0.5769, 0.9523, 0.7503], ["Hf", 0.1786, 0.4065, 0.8401], ["O", 0.276, 0.2862, 0.8642], ["Hf", 0.9775, 0.0985, 0.6108], ["O", 0.8857, 0.1581, 0.8242], ["O", 0.499, 0.8572, 0.6177], ["Hf", 0.8054, 0.4237, 0.6347], ["Hf", 0.3942, 0.8501, 0.5633], ["Hf", 0.2764, 0.7734, 0.7262], ["O", 0.481, 0.5929, 0.923], ["O", 0.1493, 0.622, 0.4851], ["O", 0.0792, 0.7938, 0.9462], ["O", 0.8139, 0.3795, 0.7928], ["O", 0.7372, 0.2956, 0.5181], ["O", 0.3982, 0.023, 0.5904], ["O", 0.2214, 0.2891, 0.5255], ["Hf", 0.6748, 0.4621, 0.8239], ["O", 0.8889, 0.1811, 0.6591], ["O", 0.2506, 0.933, 0.8586], ["O", 0.0464, 0.7229, 0.5591], ["O", 0.9768, 0.3864, 0.6215], ["O", 0.5851, 0.6416, 0.8519], ["O", 0.6806, 0.5742, 0.7744], ["O", 0.7391, 0.9375, 0.6564], ["Hf", 0.4574, 0.0001, 0.6531], ["Hf", 0.5045, 0.6108, 0.77], ["O", 0.0238, 0.4412, 0.5243], ["Hf", 0.6453, 0.5957, 0.915], ["Hf", 0.9119, 0.459, 0.9134], ["Hf", 0.618, 0.8084, 0.8423], ["Hf", 0.0383, 0.1623, 0.7811], ["Hf", 0.7596, 0.7321, 0.7553], ["Hf", 0.9538, 0.2036, 0.881], ["O", 0.634, 0.1988, 0.872], ["O", 0.567, 0.6314, 0.6351], ["Hf", 0.4452, 0.3385, 0.781], ["O", 0.1644, 0.3773, 0.695], ["O", 0.6163, 0.3133, 0.7912], ["O", 0.4997, 0.9342, 0.8099], ["Hf", 0.354, 0.8903, 0.9172], ["O", 0.0749, 0.0927, 0.9799], ["O", 0.9781, 0.3064, 0.9413], ["Hf", 0.9228, 0.4558, 0.7575], ["Hf", 0.5397, 0.0866, 0.8452], ["O", 0.8897, 0.4368, 0.6952], ["O", 0.4497, 0.8083, 0.8685], ["O", 0.8984, 0.0967, 0.7515], ["O", 0.2584, 0.3074, 0.6035], ["O", 0.1877, 0.794, 0.7824], ["O", 0.2502, 0.5486, 0.8661], ["O", 0.381, 0.6882, 0.8052], ["Hf", 0.2771, 0.4901, 0.7244], ["O", 0.0953, 0.0932, 0.8892], ["O", 0.684, 0.9992, 0.5603], ["O", 0.2824, 0.7818, 0.5117], ["Hf", 0.0386, 0.9665, 0.9319], ["O", 0.0567, 0.4679, 0.8822], ["O", 0.4922, 0.4509, 0.5938], ["O", 0.2073, 0.1087, 0.8024], ["O", 0.6973, 0.7416, 0.5206], ["O", 0.7152, 0.1706, 0.7143], ["O", 0.66, 0.4102, 0.6725], ["Hf", 0.7833, 0.874, 0.5567], ["Hf", 0.8802, 0.7179, 0.8718], ["O", 0.4069, 0.0566, 0.8862], ["O", 0.2429, 0.5036, 0.5643], ["O", 0.5911, 0.7716, 0.7743], ["O", 0.1257, 0.0083, 0.6094], ["O", 0.146, 0.0976, 0.7309], ["O", 0.2782, 0.7338, 0.9045], ["O", 0.1705, 0.5499, 0.9595], ["Hf", 0.0121, 0.3054, 0.6785], ["O", 0.6111, 0.4356, 0.8843], ["O", 0.6865, 0.9974, 0.9623], ["O", 0.4929, 0.4826, 0.8141], ["O", 0.7984, 0.552, 0.8671], ["O", 0.0053, 0.2046, 0.5661], ["O", 0.3456, 0.9221, 0.7545], ["Hf", 0.641, 0.3674, 0.5576], ["O", 0.7463, 0.9084, 0.7409], ["O", 0.5057, 0.2552, 0.5565], ["O", 0.9192, 0.6435, 0.76], ["O", 0.2231, 0.9664, 0.9465], ["O", 0.4571, 0.8418, 0.9607], ["O", 0.5842, 0.2624, 0.9629], ["Hf", 0.1959, 0.6598, 0.5467], ["O", 0.0872, 0.962, 0.5134], ["O", 0.8948, 0.9048, 0.9752], ["O", 0.7201, 0.2883, 0.6116], ["O", 0.3371, 0.4634, 0.6657], ["Hf", 0.5384, 0.0835, 0.5576], ["O", 0.733, 0.5041, 0.5876], ["O", 0.639, 0.6453, 0.9791], ["O", 0.395, 0.6526, 0.72], ["O", 0.5974, 0.118, 0.4912], ["Hf", 0.0947, 0.345, 0.5652], ["O", 0.8597, 0.8759, 0.4957], ["O", 0.3419, 0.2692, 0.7316], ["O", 0.2848, 0.4257, 0.7857], ["O", 0.7216, 0.6987, 0.697], ["O", 0.3123, 0.0954, 0.6745], ["Hf", 0.1501, 0.015, 0.6737], ["O", 0.9248, 0.8742, 0.891], ["O", 0.0648, 0.2697, 0.8323], ["Hf", 0.3978, 0.6338, 0.8728], ["Hf", 0.7604, 0.1971, 0.7796], ["Hf", 0.3364, 0.8557, 0.8156], ["Hf", 0.7711, 0.9443, 0.9151], ["O", 0.7216, 0.7582, 0.5977], ["Hf", 0.8295, 0.0288, 0.6966], ["Hf", 0.3598, 0.378, 0.5588], ["O", 0.6502, 0.0786, 0.7915], ["O", 0.24, 0.803, 0.5864], ["Hf", 0.6733, 0.3078, 0.9159], ["O", 0.5926, 0.5049, 0.5196], ["O", 0.9254, 0.948, 0.5821], ["Hf", 0.1305, 0.6357, 0.9112], ["O", 0.4669, 0.701, 0.5555], ["O", 0.5746, 0.1021, 0.6286], ["O", 0.4237, 0.1674, 0.802], ["O", 0.9821, 0.9857, 0.6743], ["O", 0.0674, 0.4942, 0.7911], ["O", 0.7188, 0.7642, 0.9021], ["Hf", 0.6402, 0.7927, 0.6537], ["O", 0.469, 0.2935, 0.6601], ["O", 0.9985, 0.3004, 0.7459], ["Hf", 0.2508, 0.1195, 0.8632], ["O", 0.4705, 0.9541, 0.5189], ["O", 0.3619, 0.3774, 0.9759], ["O", 0.112, 0.1889, 0.6516], ["O", 0.7506, 0.4665, 0.949], ["O", 0.8294, 0.3268, 0.8838], ["O", 0.0374, 0.6927, 0.8464], ["O", 0.6522, 0.9628, 0.8698], ["O", 0.9453, 0.627, 0.9229], ["O", 0.2247, 0.8643, 0.6797], ["Hf", 0.0882, 0.885, 0.5666], ["Hf", 0.0739, 0.6624, 0.7862], ["Hf", 0.625, 0.2346, 0.6642], ["O", 0.469, 0.461, 0.7331], ["Hf", 0.6157, 0.6387, 0.566], ["O", 0.8856, 0.0772, 0.9148], ["O", 0.7823, 0.7731, 0.8207], ["O", 0.174, 0.6275, 0.73], ["Hf", 0.3237, 0.1055, 0.7489], ["O", 0.4907, 0.0763, 0.7189], ["O", 0.3884, 0.3935, 0.4934], ["O", 0.5279, 0.8751, 0.695]]}, "definitions": "The barrier for holes is the channel's valence edge less the insulator's, and that for electrons is the insulator's conduction edge less the channel's. By our own rule, the glass's valence edge passes over one filled level for every 20 anions, which in oxides usually puts it 0.2 to 0.7 eV under the highest, and with nitrogen can put it further. Its conduction edge passes over up to as many empty levels that are spread over fewer than ten atoms.", "run_times": ["r²SCAN and HSE06 on the channel's crystal in our DFT code (8 atoms): 91 s on 16 vCPUs (AMD EPYC).", "melt, quench and vibrations of the glass with PET-MAD, 6 runs (99 atoms): 858 to 1,550 s each on 4 vCPUs (AMD EPYC, Intel Xeon).", "r²SCAN relaxation of the glass in our DFT code, 6 runs (99 atoms): 121 to 575 s each on 16 vCPUs (AMD EPYC, Intel Xeon).", "levels of the glass in our DFT code, once with HSE06 and twice with dielectric-dependent PBE0, 6 runs (99 atoms): 457 to 883 s each on 16 vCPUs (AMD EPYC, Intel Xeon).", "melt and quench of the insulator on the channel with PET-MAD, 10 runs (238 atoms): 566 to 1,304 s each on 16 vCPUs (AMD EPYC, Intel Xeon).", "r²SCAN relaxation of the stack in our DFT code, 10 runs (238 atoms): 305 to 1,353 s each on 16 vCPUs (AMD EPYC, Intel Xeon)."]}